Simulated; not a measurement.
{"formula": "Cs2HgH2Br6", "space_group": "C2/m", "property": "spin–orbit splittings at the band edges", "method": {"name": "r²SCAN with spin–orbit coupling", "program": "dft", "known_error": "In our tests on 11 semiconductors with no atom heavier than tellurium, r²SCAN's split-off energies were typically 5% under the measured ones (in Carrier and Wei, arXiv:cond-mat/0403409), while its gaps are usually too narrow, and its spin splittings have had only one test against measurement (Sakano et al., arXiv:1205.3005)."}, "notes": ["The bands, and so the gap, were made self-consistent with spin–orbit coupling, with no atom moved.", "The crystal has an inversion, which with time reversal keeps every level twofold, so no band's spins are split.", "Coordinates of k are in the reciprocal axes of the conventional cell.", "The remaining notes are on the crystal's structure and ground state.", "The gap of a halide in r²SCAN+rVV10 is typically 25 to 35% too narrow, by our tests."], "caution": "The crystal's structure or ground state is in some doubt; see the notes after the results.", "structure": {"cell": {"a": 12.713, "b": 7.846, "c": 8.773, "beta": 128.35}, "sites": [["Cs", "4i", 0.2441, 0, 0.7389], ["Hg", "2a", 0, 0, 0], ["H", "4i", 0.3879, 0, 0.2711], ["Br", "4i", 0.3048, 0, 0.3315], ["Br", "8j", -0.0109, 0.241, 0.2114]], "relaxed_in": "r²SCAN+rVV10", "starting_structure": "a calculated one from the Alexandria database"}, "values": {"r²SCAN_gap_without_the_coupling_eV": 2.02, "r²SCAN_gap_with_the_coupling_eV": 2.0, "valence_top_at": "zone-boundary point k = (0, 0, 0.5)", "conduction_bottom_at": "Γ", "valence_spin_splitting_meV": 0, "valence_spin_splitting_coefficient_α_eV_Å": 0, "conduction_spin_splitting_meV": 0, "conduction_spin_splitting_coefficient_α_eV_Å": 0}, "ground_state": {"method": "r²SCAN+rVV10", "program": "dft", "energy_above_hull_meV_per_atom": 48, "magnetic_order": "none"}, "notes_on_the_results": {"notes": ["Without the coupling, neither edge is a threefold level that lies clear of the other bands, so no split-off energy is given.", "The remaining notes are on the crystal's structure and ground state.", "The crystal's relaxation moved far from the starting structure."]}, "run_times": {"this_property": ["r²SCAN single point, 2 runs (11 atoms): 6 s (3×3×3 k-mesh) and 12 s (5×5×5 k-mesh) on 4 vCPUs (Intel Xeon).", "r²SCAN single point with band energies (11 atoms, 3×3×3 k-mesh, bands at 68 k-points): 7 s on 16 vCPUs (Intel Xeon).", "r²SCAN single point with band energies (11 atoms, 3×3×3 k-mesh, bands at 20 k-points): 9 s on 4 vCPUs (Intel Xeon).", "r²SCAN+SOC single point with band energies (11 atoms, 3×3×3 k-mesh, with a search for the band edges over many further k-points): 13 s on 16 vCPUs (Intel Xeon).", "Together these used 7.1 vCPU-minutes."]}}